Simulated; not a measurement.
{"formula": "Cu2InSe3", "space_group": "Cc", "property": "relaxed structure and formation energy", "method": {"name": "r²SCAN", "program": "dft", "known_error": "On compounds other than oxides and halides in our tests, it missed measured formation enthalpies by 0.06 eV per atom and volumes by 1.6% on average. Its competing phases and elements may have used any of our builds. Put on one zero, their energies agreed within 0.13 meV per atom in nine of ten, but about one magnetic run in fifty ended in another state."}, "notes": ["A learned potential took the relaxation's first steps, and DFT finished it. No distortion of lower symmetry was looked for, except any that an order of spins or orbitals brings, so the crystal may be unstable against one.", "The hull is built from a list of measured and predicted phases of these elements, in the same method. Most of those were relaxed by a learned potential and then loosely by DFT, which in a few left the potential's cell as it was.", "In our tests the cohesive energies of 22 transition metals missed by 0.4 eV per atom on average, and a compound carries its elements' errors in proportion.", "The states at the Fermi level are averaged over about 0.1 eV.", "A label such as Cu1 counts that element's sites, in the structure's order.", "The formation energy is relative to fcc Cu, tetragonal In and trigonal Se.", "Our list of phases has no other structure of this formula, so none was compared."], "values": {"formation_energy_eV_per_atom": -0.449, "energy_above_hull_meV_per_atom": 0, "cohesive_energy_eV_per_atom": 3.41, "band_gap_eV": 0.0, "states_at_fermi_level_per_eV_per_atom": 0.47, "unenhanced_sommerfeld_coefficient_mJ_per_K2_per_mol_of_atoms": 1.12, "density_g_per_cm3": 5.77, "volume_Å3_per_atom": 22.97, "magnetic_order": "none", "dimensions_of_bonding": 3, "is_polar": true, "nearest_neighbours_Å": {"Cu–Se": 2.38, "In–Se": 2.59}, "neighbours": {"Cu1": "4 Se (3 at 2.38 and 1 at 2.44 Å) [CuSe₄ tetrahedron, angles 102 to 115°]", "Cu2": "4 Se (3 at 2.39 and 1 at 2.42 Å) [CuSe₄ tetrahedron, angles 107 to 115°]", "In": "4 Se (2 at 2.59, 1 at 2.63 and 1 at 2.64 Å) [InSe₄ tetrahedron, angles 104 to 113°]", "Se1": "2 Cu at 2.42 and 2.44 Å and 2 In at 2.63 and 2.64 Å", "Se2": "3 Cu (1 at 2.38 and 2 at 2.39 Å) and 1 In at 2.59 Å", "Se3": "3 Cu (2 at 2.38 and 1 at 2.39 Å) and 1 In at 2.59 Å"}, "shortest_distances_of_other_pairs_Å": {"Cu–In": 3.9, "Cu–Cu": 3.95}, "lowest_mixture_of_other_formulas": [{"formula": "Cu3InSe4", "space_group": "I-42m", "share_of_atoms": 0.667, "formation_energy_eV_per_atom": -0.385, "structure_is_by_analogy": true}, {"formula": "CuInSe2", "space_group": "I-42d", "share_of_atoms": 0.333, "formation_energy_eV_per_atom": -0.559, "structure_is_from": "the Materials Project"}], "energy_above_that_mixture_meV_per_atom": -6}, "structure": {"cell": {"a": 6.992, "b": 12.064, "c": 6.933, "beta": 109.48}, "sites": [["Cu", "4a", 0, 0.0812, 0], ["Cu", "4a", 0.0129, 0.2464, 0.5017], ["In", "4a", 0.016, 0.409, 0.0129], ["Se", "4a", 0.3686, 0.0933, 0.1116], ["Se", "4a", 0.3738, 0.2653, 0.6375], ["Se", "4a", 0.4092, 0.4164, 0.1375]], "relaxed_in": "r²SCAN", "before_relaxation": {"source": "a calculated one from the Open Quantum Materials Database", "space_group": "Cc", "cell": {"a": 7.054, "b": 12.168, "c": 6.999, "beta": 109.47}, "sites": [["Cu", "4a", 0, 0.0814, 0], ["Cu", "4a", 0.0123, 0.2465, 0.5012], ["In", "4a", 0.0152, 0.4093, 0.0132], ["Se", "4a", 0.3672, 0.0941, 0.1113], ["Se", "4a", 0.3727, 0.2656, 0.6374], ["Se", "4a", 0.4094, 0.4164, 0.1374]]}}, "notes_on_the_results": {"notes": ["Through its 4 Se, each Cu shares corners with 7 Cu (Cu–Se–Cu 112 to 117°) and 5 In. Through its 4 Se, In shares corners with 10 Cu and 2 In (In–Se–In 103°).", "The relaxed crystal is itself among the listed phases, one from OQMD.", "No lower state came from starting with parallel or opposed spins."]}, "run_times": {"relaxation_and_ground_state": ["The learned potential PET-MAD, first guess at the structure, which DFT may not use (12 atoms): 14 s on 4 vCPUs (AMD EPYC).", "r²SCAN single point, 9 runs: from 33 s (12 atoms, 36 k-points, spin-polarised) to 1.9 min (12 atoms, 288 k-points) on 4 vCPUs, summing to 8.5 min.", "r²SCAN single point, 3 runs (spin-polarised, light settings): from 16 s (12 atoms, 5×5×5 k-mesh) to 29 s (24 atoms, 60 k-points) on 16 vCPUs, summing to 61 s.", "r²SCAN relaxation (12 atoms, 135 k-points, 4 steps): 89 s on 4 vCPUs (Intel Xeon 6975P-C).", "r²SCAN single point with band energies (12 atoms, 192 k-points, bands at 244 k-points): 2.6 min on 4 vCPUs (Intel Xeon 6975P-C).", "Together these used 68 vCPU-minutes."]}}